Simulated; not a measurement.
{"formula": "PtSe2", "space_group": "P-3m1", "property": "Raman spectrum", "method": {"name": "harmonic modes at Γ, from force constants by displacements in r²SCAN+rVV10", "program": "The DFT code, with our own scripts for the modes and their symmetries", "known_error": "In our tests on 8 metals, half of 23 measured Raman lines were met within 2.1%, but three were 13 to 15% off."}, "notes": ["The lines' areas aren't calculated.", "The k-points can move a metal's low modes far: in our tests a denser mesh raised one by half in one metal, and made a large imaginary one real in another.", "The values leave out spin–orbit coupling."], "caution": "Some of these results are doubtful; see the notes after them.", "values": {"lines_allowed_by_symmetry": 2, "strongest_line_cm-1": null, "strongest_line_percent_of_area": null, "strongest_line_efficiency_1e-9_per_cm_per_sr": null, "total_efficiency_1e-9_per_cm_per_sr": null, "lines": [{"frequency_cm-1": 177, "symmetry": "Eg", "kinetic_energy_and_motion": "Se 100%"}, {"frequency_cm-1": 207, "symmetry": "A1g", "kinetic_energy_and_motion": "Se 100%"}], "optical_modes_by_where_symmetry_allows_them": {"Raman": "A1g + Eg", "infrared": "A2u + Eu"}}, "structure": {"cell": {"a": 3.729, "c": 5.27}, "sites": [["Pt", "1a", 0, 0, 0], ["Se", "2d", "1/3", "2/3", 0.2465]], "relaxed_in": "r²SCAN+rVV10", "starting_structure": "a calculated one from the Open Quantum Materials Database"}, "ground_state": {"method": "r²SCAN+rVV10", "program": "dft", "energy_above_hull_meV_per_atom": 0, "magnetic_order": "none"}, "notes_on_the_results": {"notes": ["In r²SCAN+rVV10 the crystal has no gap, so any laser would be in resonance.", "A separate calculation of its harmonic spectrum, by frozen waves, found no imaginary mode at its own wavevectors.", "The remaining notes are on the crystal's structure and ground state.", "The crystal's relaxation moved far from the starting structure.", "The crystal's relaxation began in space group C2/m with 3 atoms in the primitive cell, and ended within 0.03 Å of the higher symmetry of space group P-3m1."]}, "run_times": {"this_property": ["r²SCAN+rVV10 finite-difference Γ-point phonons with their ground state (3 atoms, 3,300 k-points): 2.1 min on 16 vCPUs (AMD EPYC)."]}}